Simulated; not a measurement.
{"material": "amorphous Ge₀.₆Si₀.₄O₂ on Si", "family": "amorphous insulators on silicon, germanium and other cubic channels", "design": {"channel": "Si", "host": "Ge", "guest": "Si", "share": 0.4, "nitrogen": 0}, "what": "one cell of amorphous Ge₀.₆Si₀.₄O₂", "formula": "Ge23O76Si15", "method": "Quenched from the melt with the learned potential PET-MAD, which also gave the vibrations, and relaxed with its cell in r²SCAN (our DFT code). The gap with vibrations is from one snapshot, so its difference from the gap at rest is noisy. A gap is at Γ. It passes over one filled level for every 20 anions, and up to as many empty ones that are spread over fewer than ten atoms. The optical permittivity is from r²SCAN in VASP.", "check_against_measurements": {"summary": "This method failed its check, against internal photoemission from one group on 12 channels and photoemission from seven groups on silicon. Between channels, a change in the insulator's conduction edge over the channel's valence edge was 0.68 eV off (root mean square), where 0.5 was allowed and predicting no change gives 0.70. A change of insulator was 0.69 eV off for electrons, against 0.64, and 0.87 for holes, against 0.92. Without silica, both were about twice as far off as predicting no change. Against internal photoemission, the conduction edges of insulators other than silica lay 0.5 eV too low on silicon, on average, and 0.5 eV too high on germanium. Barriers for holes were 0.7 eV too high on average, and Al₂O₃'s and HfO₂'s on silicon 0.9 to 2.3 eV too high. Nine of the alloy channels weren't compared, SiGe among them. The channel's gap, which the barrier for electrons subtracts, is unchecked, as are the density, the permittivity and the bonds.", "properties": {}}, "caveats": ["By our own rule, a cell is partly crystallised if its cations' strongest Bragg peak is over half a perfect crystal's. Glassy ones have 0.15 to 0.4 of it, and some lie between.", "The hybrid's gaps of these glasses can miss those of real films by about 2 eV either way. Silica's is 9.9 eV against a measured 8.9 (Afanas'ev and Stesmans, 2000)."], "quench_ps": 13.8, "partly_crystallised": false, "density_g_cm3": 3.093, "optical_permittivity_zz": 2.388, "gap_ev": {"r2scan": 3.818, "hse06": 5.024, "dielectric_dependent_pbe0": 7.605, "dielectric_dependent_pbe0_with_vibrations": 7.312}, "cations": {"Ge": {"anions_around": 4.043, "median_bond_angstrom": 1.741}, "Si": {"anions_around": 4.0, "median_bond_angstrom": 1.621}}, "largest_force_left_ev_angstrom": 0.049, "structure_from_learned_potential": {"lattice_angstrom": [[12.106, 0.0, 0.0], [0.0, 12.106, 0.0], [0.0, 0.0, 12.106]], "sites_fractional": [["O", 0.038, 0.5881, 0.4831], ["O", 0.0568, 0.911, 0.9104], ["O", 0.359, 0.1879, 0.7649], ["O", 0.4591, 0.7966, 0.6521], ["Ge", 0.4677, 0.2777, 0.6954], ["Ge", 0.4698, 0.782, 0.5106], ["Ge", 0.5328, 0.5141, 0.786], ["Ge", 0.8938, 0.657, 0.2452], ["O", 0.7864, 0.8808, 0.4124], ["O", 0.1832, 0.4222, 0.5397], ["O", 0.4295, 0.982, 0.8091], ["Si", 0.1493, 0.7194, 0.1656], ["O", 0.495, 0.0692, 0.2128], ["O", 0.5245, 0.6505, 0.5038], ["O", 0.9504, 0.3352, 0.8047], ["Si", 0.065, 0.777, 0.9319], ["Ge", 0.5875, 0.5747, 0.4006], ["O", 0.3517, 0.4257, 0.1885], ["O", 0.3617, 0.3355, 0.6101], ["Ge", 0.0639, 0.2443, 0.8053], ["O", 0.1247, 0.2723, 0.9337], ["Ge", 0.1083, 0.4106, 0.9765], ["O", 0.7965, 0.7393, 0.1786], ["Ge", 0.868, 0.4649, 0.0927], ["O", 0.7401, 0.1246, 0.1411], ["O", 0.5913, 0.3231, 0.6138], ["Ge", 0.8408, 0.058, 0.6589], ["O", 0.7632, 0.7486, 0.8473], ["O", 0.0082, 0.4343, 0.0772], ["O", 0.1434, 0.8534, 0.628], ["O", 0.8448, 0.9508, 0.7745], ["O", 0.8353, 0.6079, 0.585], ["O", 0.0859, 0.7285, 0.8087], ["Ge", 0.8655, 0.0479, 0.1237], ["O", 0.3956, 0.8661, 0.2075], ["O", 0.9345, 0.1772, 0.1377], ["O", 0.0746, 0.4979, 0.8668], ["O", 0.5644, 0.8852, 0.4696], ["O", 0.8773, 0.0963, 0.3696], ["Si", 0.5123, 0.9106, 0.8856], ["Si", 0.5221, 0.1553, 0.3109], ["Si", 0.412, 0.7336, 0.7607], ["O", 0.6302, 0.8737, 0.2034], ["O", 0.7979, 0.5639, 0.014], ["O", 0.6394, 0.1248, 0.3696], ["O", 0.4932, 0.3774, 0.8015], ["O", 0.7959, 0.3416, 0.0743], ["O", 0.6306, 0.6712, 0.3027], ["Si", 0.9744, 0.466, 0.7822], ["O", 0.5079, 0.9465, 0.0136], ["Si", 0.1709, 0.7436, 0.7056], ["Ge", 0.7254, 0.2762, 0.632], ["O", 0.5289, 0.2751, 0.2524], ["O", 0.2343, 0.4578, 0.0169], ["O", 0.7946, 0.1785, 0.7206], ["O", 0.8587, 0.0019, 0.9877], ["O", 0.6303, 0.5657, 0.6921], ["Si", 0.303, 0.5227, 0.1094], ["Ge", 0.5437, 0.574, 0.0427], ["O", 0.2275, 0.6112, 0.1754], ["Si", 0.7343, 0.8561, 0.7772], ["Ge", 0.4879, 0.4093, 0.2306], ["O", 0.1494, 0.7588, 0.0344], ["Ge", 0.7667, 0.1882, 0.3843], ["O", 0.8745, 0.5513, 0.805], ["O", 0.5939, 0.5517, 0.9116], ["O", 0.2845, 0.7697, 0.7674], ["Si", 0.9257, 0.6597, 0.5045], ["O", 0.4311, 0.1551, 0.4079], ["O", 0.6011, 0.6983, 0.0861], ["O", 0.265, 0.9982, 0.3814], ["Si", 0.4169, 0.0775, 0.7163], ["Ge", 0.9503, 0.9988, 0.8796], ["O", 0.73, 0.0342, 0.5702], ["O", 0.9053, 0.9401, 0.21], ["Ge", 0.8453, 0.6468, 0.9067], ["O", 0.0241, 0.9146, 0.4111], ["O", 0.4772, 0.7823, 0.8676], ["O", 0.0193, 0.4814, 0.6606], ["O", 0.0241, 0.6877, 0.1974], ["Ge", 0.0255, 0.8909, 0.5544], ["Ge", 0.3032, 0.8725, 0.3189], ["Si", 0.2327, 0.3052, 0.5912], ["Ge", 0.7293, 0.5146, 0.6026], ["Ge", 0.6959, 0.9025, 0.5226], ["Ge", 0.3206, 0.0943, 0.4768], ["O", 0.9464, 0.7737, 0.5741], ["O", 0.1799, 0.6296, 0.6357], ["O", 0.533, 0.1379, 0.682], ["O", 0.9665, 0.017, 0.6022], ["Ge", 0.8966, 0.9558, 0.3547], ["O", 0.7953, 0.2483, 0.5086], ["O", 0.6378, 0.9246, 0.8361], ["Si", 0.8132, 0.2401, 0.1583], ["O", 0.8788, 0.6858, 0.3835], ["O", 0.6895, 0.4958, 0.4637], ["O", 0.3571, 0.0292, 0.6022], ["O", 0.1486, 0.2697, 0.693], ["O", 0.7912, 0.4008, 0.6652], ["Ge", 0.5095, 0.9387, 0.1573], ["O", 0.7153, 0.8282, 0.6477], ["O", 0.2257, 0.2008, 0.5039], ["O", 0.7906, 0.2864, 0.2814], ["O", 0.5795, 0.466, 0.1334], ["Si", 0.6637, 0.7432, 0.1953], ["O", 0.4196, 0.6006, 0.7603], ["O", 0.3516, 0.7899, 0.4288], ["Si", 0.1116, 0.5279, 0.5784], ["O", 0.948, 0.7254, 0.9692], ["O", 0.4893, 0.4841, 0.3525], ["O", 0.1888, 0.8132, 0.2534], ["O", 0.4008, 0.5905, 0.0479], ["O", 0.8615, 0.5175, 0.2266], ["O", 0.0018, 0.111, 0.8078]]}, "structure_after_r2scan": {"lattice_angstrom": [[12.179, 0.135, -0.032], [0.135, 12.075, 0.103], [-0.032, 0.103, 12.077]], "sites_fractional": [["O", 0.0339, 0.5883, 0.4804], ["O", 0.0545, 0.9082, 0.9046], ["O", 0.3575, 0.1888, 0.7677], ["O", 0.4629, 0.7931, 0.6553], ["Ge", 0.4661, 0.2751, 0.6965], ["Ge", 0.469, 0.7858, 0.5132], ["Ge", 0.5364, 0.5096, 0.7843], ["Ge", 0.9021, 0.6626, 0.239], ["O", 0.7799, 0.8795, 0.4229], ["O", 0.1807, 0.4229, 0.5395], ["O", 0.4237, 0.9795, 0.8096], ["Si", 0.1563, 0.7202, 0.1621], ["O", 0.5016, 0.0738, 0.2107], ["O", 0.5316, 0.6581, 0.4957], ["O", 0.9485, 0.3374, 0.8024], ["Si", 0.0674, 0.7744, 0.9289], ["Ge", 0.5866, 0.5788, 0.3914], ["O", 0.3544, 0.4195, 0.1764], ["O", 0.3599, 0.3327, 0.6087], ["Ge", 0.0632, 0.2462, 0.8048], ["O", 0.1281, 0.2762, 0.9305], ["Ge", 0.1103, 0.4129, 0.9766], ["O", 0.8012, 0.7374, 0.165], ["Ge", 0.8797, 0.4639, 0.0985], ["O", 0.7417, 0.1275, 0.1413], ["O", 0.5902, 0.321, 0.6174], ["Ge", 0.8358, 0.0587, 0.6615], ["O", 0.7633, 0.7536, 0.8579], ["O", 0.0192, 0.4287, 0.0862], ["O", 0.1421, 0.8519, 0.6277], ["O", 0.8383, 0.9551, 0.7816], ["O", 0.822, 0.6121, 0.5626], ["O", 0.0894, 0.725, 0.8072], ["Ge", 0.8642, 0.0442, 0.129], ["O", 0.4049, 0.8682, 0.2217], ["O", 0.9367, 0.1692, 0.1452], ["O", 0.0601, 0.502, 0.8724], ["O", 0.5578, 0.8939, 0.4761], ["O", 0.8738, 0.091, 0.3752], ["Si", 0.5066, 0.9091, 0.8892], ["Si", 0.5229, 0.154, 0.3145], ["Si", 0.4136, 0.7312, 0.7636], ["O", 0.6339, 0.872, 0.1952], ["O", 0.8081, 0.5583, 0.0122], ["O", 0.6401, 0.122, 0.3734], ["O", 0.4926, 0.3746, 0.8013], ["O", 0.8077, 0.343, 0.0788], ["O", 0.6467, 0.6702, 0.2983], ["Si", 0.9682, 0.4691, 0.7806], ["O", 0.4959, 0.9456, 0.0165], ["Si", 0.1727, 0.7407, 0.7043], ["Ge", 0.7256, 0.2788, 0.633], ["O", 0.5293, 0.2792, 0.2665], ["O", 0.2351, 0.4675, 0.0058], ["O", 0.7933, 0.18, 0.7244], ["O", 0.8627, 0.9988, 0.9934], ["O", 0.6274, 0.5646, 0.6871], ["Si", 0.3074, 0.5229, 0.1006], ["Ge", 0.5495, 0.5696, 0.0385], ["O", 0.2366, 0.6117, 0.1718], ["Si", 0.7303, 0.8604, 0.7856], ["Ge", 0.488, 0.4106, 0.2269], ["O", 0.1544, 0.76, 0.0304], ["Ge", 0.7652, 0.186, 0.3878], ["O", 0.8685, 0.5586, 0.7957], ["O", 0.6013, 0.5439, 0.9087], ["O", 0.2858, 0.7661, 0.7649], ["Si", 0.9229, 0.6641, 0.4982], ["O", 0.4308, 0.1454, 0.4088], ["O", 0.6037, 0.6936, 0.082], ["O", 0.2602, 0.0004, 0.3802], ["Si", 0.4112, 0.0769, 0.7167], ["Ge", 0.9486, 0.0006, 0.8816], ["O", 0.7245, 0.0382, 0.5747], ["O", 0.8969, 0.933, 0.2171], ["Ge", 0.8493, 0.6465, 0.9064], ["O", 0.0194, 0.9119, 0.4162], ["O", 0.4761, 0.7802, 0.871], ["O", 0.0183, 0.485, 0.661], ["O", 0.0324, 0.6888, 0.1925], ["Ge", 0.0207, 0.8872, 0.5594], ["Ge", 0.302, 0.874, 0.3218], ["Si", 0.2313, 0.3046, 0.5901], ["Ge", 0.7239, 0.5158, 0.5938], ["Ge", 0.6889, 0.9071, 0.53], ["Ge", 0.3168, 0.0933, 0.476], ["O", 0.9447, 0.7688, 0.5795], ["O", 0.1792, 0.6284, 0.6327], ["O", 0.5261, 0.1335, 0.6788], ["O", 0.9614, 0.0123, 0.6101], ["Ge", 0.8895, 0.9496, 0.3614], ["O", 0.7947, 0.2451, 0.5115], ["O", 0.6322, 0.9265, 0.8446], ["Si", 0.8179, 0.2383, 0.1623], ["O", 0.8914, 0.7052, 0.374], ["O", 0.6766, 0.4866, 0.4593], ["O", 0.3496, 0.0292, 0.6043], ["O", 0.1471, 0.2668, 0.6911], ["O", 0.791, 0.4036, 0.6589], ["Ge", 0.5107, 0.9411, 0.1599], ["O", 0.7115, 0.8325, 0.6564], ["O", 0.2248, 0.2037, 0.5003], ["O", 0.7912, 0.2844, 0.2843], ["O", 0.5837, 0.4592, 0.1302], ["Si", 0.67, 0.7413, 0.1867], ["O", 0.4218, 0.5981, 0.7647], ["O", 0.3471, 0.7933, 0.4371], ["Si", 0.1091, 0.5294, 0.5771], ["O", 0.9541, 0.7199, 0.9675], ["O", 0.4817, 0.5042, 0.3347], ["O", 0.1947, 0.8141, 0.2488], ["O", 0.4069, 0.5877, 0.0412], ["O", 0.8737, 0.5215, 0.2301], ["O", 0.0015, 0.1142, 0.8134]]}, "run_times": ["r²SCAN and HSE06 on the channel's crystal in our DFT code (8 atoms): 26 s on 16 vCPUs (Intel Xeon).", "melt, quench and vibrations of the glass with PET-MAD, 6 runs (114 atoms): 2,387 to 2,602 s each on 4 vCPUs (AMD EPYC).", "r²SCAN relaxation of the glass in our DFT code, 6 runs (114 atoms): 89 to 183 s each on 16 vCPUs (AMD EPYC).", "levels of the glass in our DFT code, once with HSE06 and twice with dielectric-dependent PBE0, 6 runs (114 atoms): 333 to 648 s each on 16 vCPUs (AMD EPYC, Intel Xeon).", "melt and quench of the insulator on the channel with PET-MAD, 10 runs (230 atoms): 925 to 3,990 s each on 16 vCPUs (AMD EPYC).", "r²SCAN relaxation of the stack in our DFT code, 10 runs (230 atoms): 112 to 563 s each on 16 vCPUs (AMD EPYC, Intel Xeon)."]}